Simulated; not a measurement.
{"formula": "GeTe", "space_group": "R3m", "property": "the thermal expansion, the Grüneisen parameter, and the volume and bulk modulus when warm", "method": {"name": "quasi-harmonic phonons, starting from the crystal as relaxed in r²SCAN+rVV10", "program": "The DFT code; the learned potential PET-OMAD; the learned potential PET-MAD; the learned potential PET-OMat", "settings": {"functional": "PBEsol", "axes": false}, "run_in": "PBEsol", "by_quantity": ["bulk modulus: PBEsol, Reuss's bound at 300 K, on the crystal relaxed again in that", "Grüneisen parameter: PBEsol, quasi-harmonic to first order, at 300 K, on the crystal relaxed again in that", "heat capacity: PBEsol, quasi-harmonic to first order, at constant pressure, with the electrons' part, if any, at 300 K, on the crystal relaxed again in that", "linear thermal expansion: PBEsol, quasi-harmonic to first order, at 300 K, on the crystal relaxed again in that; a mean over directions", "mean linear thermal expansion: PBEsol, quasi-harmonic to first order, on the crystal relaxed again in that; a mean over directions"], "in_general": "Phonons at a few wavevectors are calculated with the crystal pulled and pushed, after relaxing it in the chosen functional. Grüneisen's relation gives the expansion, at the volume of 0 K. Further anharmonicity and magnetic disorder are left out. For 50 simple crystals at 300 K, PBEsol and r²SCAN were typically 5–10% off measurement, and one time in ten a quarter off (Adachi, 2009; Corruccini and Gniewek, 1961; others). The DFT code gives the forces and stresses. Our own scripts take the compliance and the phonons by finite differences, and sum over the modes. Learned potentials, on structures that they relaxed, usually guide the choice of wavevectors and swelling.", "caveats": ["Learned potentials only chose its wavevectors and screened its stability.", "Here the full approximation takes each frequency as a straight line in the strain. In our test on seven cubic crystals, a fifth to a third of its rise over the first-order value came from that simplification.", "This first-order formula was chosen here over the full quasi-harmonic one because it matched measured expansions better, and this crystal may have been among those compared."]}, "caution": "Some of these results are doubtful; see the notes after them.", "values": {"mean_linear_thermal_expansion_at_300_K_by_PBEsol_in_10⁻⁶/K": 12.2, "mean_linear_thermal_expansion_from_300_to_1000_K_by_PBEsol_in_10⁻⁶/K": 12.3, "mean_Grüneisen_parameter_at_300_K_by_PBEsol": 0.99, "thermal_pressure_coefficient_at_300_K_by_PBEsol_in_MPa/K": 1.53, "Reuss_bulk_modulus_at_300_K_by_PBEsol_in_GPa": "39.6 (and 42.5 at 0 K without vibrations)", "heat_capacity_at_constant_pressure_at_300_K_by_PBEsol_in_J/(K·mol_of_atoms)": 24.7, "volume_at_300_K_with_vibrations_by_PBEsol_in_Å³_per_atom": "26.48 (and 26.19 without them)", "mean_linear_thermal_expansion_at_300_K_in_the_full_quasi-harmonic_approximation_by_PBEsol_in_10⁻⁶/K": 13.5, "share_of_the_positive_part_of_the_expansion_at_300_K_that_modes_with_a_negative_Grüneisen_parameter_cancel_by_PBEsol_in_%": 6}, "structure": {"cell": {"a": 4.172, "c": 10.81}, "sites": [["Ge", "3a", 0, 0, 0], ["Te", "3a", 0, 0, 0.4677]], "relaxed_in": "r²SCAN+rVV10", "starting_structure": "a calculated one from the Materials Project"}, "notes_on_the_results": {"notes": ["Thermal expansion, quasi-harmonic to first order, in the DFT code with PBEsol, after relaxing the crystal again in that method, to 26.19 Å³ per atom. The phonons are frozen waves at 20 special wavevectors, in supercells of up to 12 atoms, with the crystal pulled and pushed by up to 0.8%. As a check, a set that samples the zone more coarsely (9 special wavevectors, in supercells of up to 8 atoms) gives a mean coefficient of 12.3 × 10⁻⁶/K and a mean Grüneisen parameter of 1.00. Both sets were chosen by the learned potentials PET-OMAD and PET-MAD, which give 8.8 and 19.5 × 10⁻⁶/K for the mean coefficient, on structures that the potentials relaxed and DFT didn't.", "At 300 K the mean linear coefficient is 12.2 × 10⁻⁶/K. The mean coefficient is 10.8 at 100 K, 12.0 at 200 K, 12.3 at 400 K, 12.3 at 500 K, 12.4 at 700 K, 12.4 at 1000 K and 12.4 at 1300 K, and averages 12.3 from 300 to 1000 K. The modes and the stiffness are kept as at 0 K, so a real crystal's coefficient usually rises further when hot.", "At 300 K the coefficient is the mean Grüneisen parameter, 0.99, times the heat capacity, 1.55 J/(K cm³), over three times the bulk modulus, 41.9 GPa by Reuss's bound, all at the volume that zero-point motion gives at 0 K. The first two multiply to the thermal pressure coefficient, by which the pressure rises at fixed volume: 1.53 MPa/K. The full quasi-harmonic approximation, which lets the crystal soften as it swells, gives 13.5 × 10⁻⁶/K, and in insulators tends to overshoot. Here the full approximation takes each frequency as a straight line in the strain. In our test on seven cubic crystals, a fifth to a third of its rise over the first-order value came from that simplification.", "The lowest third of the modes, at 61 cm⁻¹ on average and with 56% of their kinetic energy on Te, have a Grüneisen parameter of 1.24, and add 5.2 × 10⁻⁶/K to the mean coefficient. For the middle third (102 cm⁻¹, 58% on Te) those are 1.39 and 5.7, and for the highest (142 cm⁻¹, 64% on Ge) 0.33 and 1.3. In the coarser set of wavevectors the parameters differ from these by up to 0.13, and the frequencies by up to 1%. Modes with a negative Grüneisen parameter cancel 6% of what the rest adds. In the coarser set that share is 5%.", "Zero-point motion changes the static crystal's volume by +0.23%, and warming to 300 K by a further +0.90%, which makes 26.48 Å³ per atom. That takes the bulk modulus from the static crystal's 42.5 GPa to 39.6. The heat capacity at 300 K is 24.4 J/(K·mol of atoms) at constant volume, and 24.7 at constant pressure.", "The calculated modes' frequencies follow, in cm⁻¹ at the volume of 0 K, with each one's Grüneisen parameter under an even pressure in brackets. At q = (1/6, 0, 1/6), which stands for 3.7% of the zone: 40 (1.86), 41 (2.13), 54 (1.24), 117 (0.39), 130 (−0.37), 163 (0.54). At q = (0, 1/6, 1/3), which stands for 3.7% of the zone: 28 (0.21), 30 (0.30), 73 (2.61), 93 (−0.93), 117 (−1.52), 156 (0.25). At q = (0, 1/6, 5/6), which stands for 3.7% of the zone: 45 (2.98), 51 (2.44), 86 (3.40), 116 (0.08), 126 (0.07), 163 (0.27). At q = (0, 1/6, 4/3), which stands for 3.7% of the zone: 68 (3.63), 70 (3.31), 90 (3.05), 131 (0.28), 133 (0.29), 169 (0.43). At q = (1/6, 0, 7/6), which stands for 3.7% of the zone: 56 (2.69), 77 (3.93), 94 (3.24), 126 (0.25), 136 (0.14), 167 (0.25). At q = (1/6, 0, 2/3), which stands for 3.7% of the zone: 39 (0.49), 64 (3.38), 80 (2.86), 116 (−0.53), 133 (0.46), 165 (0.32). At q = (1/2, 0, 1/2), which stands for 1.9% of the zone: 86 (2.94), 99 (2.52), 100 (2.05), 134 (0.29), 134 (0.32), 172 (0.42). At q = (1/2, 0, 0), which stands for 3.7% of the zone: 76 (2.37), 86 (2.16), 90 (1.46), 129 (0.56), 130 (0.50), 166 (0.54). At q = (0, 1/2, 1/2), which stands for 3.7% of the zone: 56 (0.83), 64 (1.16), 76 (−0.01), 108 (0.54), 118 (0.81), 139 (−0.04). At q = (0, 1/2, 1), which stands for 1.9% of the zone: 48 (−1.34), 54 (−1.02), 68 (−1.54), 97 (1.40), 110 (1.24), 120 (−0.35). At q = (1/6, 1/6, 1/2), which stands for 7.4% of the zone: 51 (1.57), 59 (0.97), 90 (2.64), 121 (0.33), 128 (−0.01), 160 (0.43). At q = (1/6, 1/6, 0), which stands for 3.7% of the zone: 42 (−0.21), 69 (2.56), 86 (1.81), 114 (−0.17), 134 (0.26), 163 (0.49). At q = (1/6, 1/6, 1), which stands for 7.4% of the zone: 53 (0.09), 69 (2.95), 87 (2.71), 115 (0.17), 126 (0.47), 156 (0.27). At q = (1/6, 1/6, 3/2), which stands for 3.7% of the zone: 60 (1.62), 64 (2.34), 88 (3.22), 116 (0.44), 124 (0.48), 154 (0.12). At q = (1/3, 1/6, 2/3), which stands for 7.4% of the zone: 75 (2.25), 85 (2.01), 93 (1.68), 126 (0.56), 133 (0.48), 165 (0.63). At q = (1/3, 1/6, 1/6), which stands for 7.4% of the zone: 64 (1.00), 91 (2.61), 98 (2.08), 122 (0.48), 133 (0.27), 162 (0.45). At q = (1/6, 1/3, 1/3), which stands for 7.4% of the zone: 56 (−0.44), 80 (2.05), 88 (1.78), 112 (0.46), 130 (0.34), 151 (0.47). At q = (1/6, 1/3, 5/6), which stands for 7.4% of the zone: 58 (0.73), 65 (0.64), 75 (0.70), 108 (1.13), 122 (−0.13), 134 (0.37). At q = (1/6, 1/3, 4/3), which stands for 7.4% of the zone: 58 (−0.63), 66 (−0.95), 79 (2.37), 106 (1.30), 115 (0.40), 140 (0.28). At q = (1/3, 1/6, 7/6), which stands for 7.4% of the zone: 67 (1.30), 73 (0.48), 91 (2.54), 120 (0.59), 121 (0.74), 151 (0.24). Here q is in the reciprocal axes of the conventional cell.", "In DFT the crystal is stable at the wavevectors that were calculated, near the volume that zero-point motion gives it, and hasn't been tested elsewhere. It is stable throughout the zone in the learned potentials PET-OMAD, PET-MAD and PET-OMat, on structures that the potentials relaxed and DFT didn't. Left out are defects, melting and other changes of phase, and any anharmonicity beyond the modes' shift with strain."]}, "run_times": {"this_calculation": ["PBEsol single point, 95 runs: from 3 s (2 atoms, 1,024 k-points) to 27 s (8 atoms, 300 k-points) on 4 vCPUs, summing to 28 min.", "PBEsol single point, 172 runs (12 atoms): from 9 s (160 k-points) to 55 s (180 k-points) on 16 vCPUs, summing to 38 min.", "PBEsol relaxation, 2 runs (2 atoms): 6 s (9×9×9 k-mesh, 5 steps) and 7 s (7×7×7 k-mesh, 7 steps) on 4 vCPUs.", "The learned potential PET-OMAD, relaxation, and quasi-harmonic phonons in supercells (2-atom unit cell): 29 s on 4 vCPUs (AMD EPYC).", "The learned potential PET-MAD, relaxation, and quasi-harmonic phonons in supercells (2-atom unit cell): 30 s on 4 vCPUs (AMD EPYC).", "The learned potential PET-OMat, relaxation, and quasi-harmonic phonons in supercells (2-atom unit cell): 25 s on 4 vCPUs (AMD EPYC).", "Together these used 12 vCPU-hours."]}}